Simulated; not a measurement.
{"formula": "CsBaSbF6", "space_group": "P3", "property": "refractive index and optical absorption", "method": {"name": "r²SCAN by independent particles, moved to HSE06's gap, without excitons, local fields, phonons or spin–orbit coupling", "program": "dft", "known_error": "In our tests on 54 crystals with direct gaps over 1.2 eV, it missed the refractive index measured below the gap by 3% on average, while Abbe numbers were about a quarter too high, and absorption near the edge was often only half the measured."}, "notes": ["The onsets rest on HSE06's gap, which is too narrow in such halides, and leave out excitons, which lower a real edge and so take back part of that error. In our tests on five, that gap lay from 1.5 eV under the measured edge of absorption to 0.3 above it.", "The remaining notes are on the crystal's structure and ground state.", "The gap of a halide in r²SCAN is typically 25 to 35% too narrow, by our tests."], "caution": "Some of these results are doubtful; see the notes after them.", "structure": {"cell": {"a": 6.72, "c": 4.163}, "sites": [["Cs", "1a", 0, 0, 0], ["Ba", "1b", "1/3", "2/3", 0.4099], ["Sb", "1c", "2/3", "1/3", 0.7842], ["F", "3d", 0.0575, 0.4483, 0.9058], ["F", "3d", 0.4041, 0.2678, 0.4763]], "relaxed_in": "r²SCAN", "starting_structure": "a calculated one from the Alexandria database"}, "values": {"refractive_index_at_long_wavelengths": 1.63, "electronic_permittivity": 2.66, "refractive_index_at_589_nm": 1.65, "refractive_index_at_589_nm_by_polarisation": {"across c": 1.66, "along c": 1.62}, "birefringence_at_long_wavelengths": 0.033, "birefringence_at_589_nm": 0.037, "abbe_number": 49, "onset_of_direct_absorption_at_1_per_μm_eV": 6.57, "onset_above_band_gap_eV": 0.22, "onset_of_direct_absorption_at_10_per_μm_eV": 6.57, "direct_absorption_at_589_nm_per_μm": 0, "efficiency_of_an_ideal_solar_cell_0.5_μm_thick_by_direct_absorption_percent": 0.0}, "ground_state": {"method": "r²SCAN", "program": "dft", "energy_above_hull_meV_per_atom": 46, "magnetic_order": "none"}, "notes_on_the_results": {"notes": ["Every transition is moved up by 0.88 eV, which makes the least direct gap 6.57 eV, as in HSE06. The band gap in HSE06 is 6.34 eV, and without phonons nothing is absorbed between the two.", "The transition across r²SCAN's least direct gap, at M, is allowed: its Kane energy 2|p|²/m is 2.28 eV, as a mean over polarisations (3.4 across c and 0.00 along c).", "Up to 14 eV, the mean ε₂, smoothed by 0.1 eV, has peaks of 4.3 at 7.2 eV, 2.3 at 10.4 eV, 2.4 at 11.6 eV and 2.3 at 13.5 eV.", "Spin–orbit coupling, which is left out, narrows the least direct gap by 0.09 eV, and may move the onsets by as much."]}, "run_times": {"this_property": ["HSE06 single point with band energies (9 atoms, 36 k-points, bands at 4 k-points): 11 s on 16 vCPUs (AMD EPYC).", "r²SCAN single point with independent-particle optics (9 atoms, 144 k-points, 79 bands, k·p interpolation between the k-points): 97 s on 4 vCPUs (Intel Xeon).", "r²SCAN single point with independent-particle optics (9 atoms, 144 k-points, 1 k-point for the optics, 27 empty bands): 29 s on 4 vCPUs (Intel Xeon).", "Together these used 11 vCPU-minutes."]}}